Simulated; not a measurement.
{"material": "amorphous TiO₂ on Ga₂AsSb", "family": "amorphous insulators on silicon, germanium and other cubic channels", "design": {"channel": "Ga2AsSb", "host": "Ti", "guest": null, "share": 0.4, "nitrogen": 0}, "what": "one periodic stack of amorphous TiO₂ and Ga₂AsSb(001), with two interfaces", "formula": "Ga48Ti48As20O108Sb20", "method": "A stack is periodic, with two abrupt interfaces on Ga₂AsSb(001), and has no native oxide, interlayer, hydrogen or fixed charge. Both of the channel's faces end in Ga. The insulator has just enough extra anions to take the electrons of the faces' cut bonds. The channel is an unstrained, ordered cell of eight atoms, and not a random alloy. The insulator was melted and quenched between the faces by the learned potential PET-MAD, with every mass set to 25 u, under restraints that keep the channel whole, its back bonds free of anions, the anions apart and the film unpolarised. Then r²SCAN relaxed it for up to about eight steps at one k-point, with the channel's inner planes held, and lined up the two sides by the potentials at their atoms. The insulator's edges are medians over 6 cells of the glass alone, which PET-MAD quenched and r²SCAN relaxed. They are from PBE0 with 1/ε∞ of exact exchange, in one snapshot of PET-MAD's zero-point and 300 K vibrations. The channel's edges are HSE06's at r²SCAN's lattice, with the valence edge raised as spin–orbit coupling raises r²SCAN's. The code is our DFT code, but for the channel's lattice and spin–orbit shift and the glass's ε∞, which are VASP's.", "check_against_measurements": {"summary": "This method failed its check, against internal photoemission from one group on 12 channels and photoemission from seven groups on silicon. Between channels, a change in the insulator's conduction edge over the channel's valence edge was 0.68 eV off (root mean square), where 0.5 was allowed and predicting no change gives 0.70. A change of insulator was 0.69 eV off for electrons, against 0.64, and 0.87 for holes, against 0.92. Without silica, both were about twice as far off as predicting no change. Against internal photoemission, the conduction edges of insulators other than silica lay 0.5 eV too low on silicon, on average, and 0.5 eV too high on germanium. Barriers for holes were 0.7 eV too high on average, and Al₂O₃'s and HfO₂'s on silicon 0.9 to 2.3 eV too high. Nine of the alloy channels weren't compared, SiGe among them. The channel's gap, which the barrier for electrons subtracts, is unchecked, as are the density, the permittivity and the bonds.", "properties": {}}, "caveats": ["The potential feels no long-range field, and it sets where the ions near the interface end up, and so the interface's dipole. Melting eight pairs again in r²SCAN moved their mean barriers by up to 0.7 eV, and the standard errors leave that out.", "A stack has a gap if r²SCAN gives it over 0.3 eV at its one k-point. The others are averaged in, and the mean is unsound if they are the majority.", "By our own rule, a cell is partly crystallised if its cations' strongest Bragg peak is over half a perfect crystal's. Glassy ones have 0.15 to 0.4 of it, and some lie between.", "The hybrid's gaps of these glasses can miss those of real films by about 2 eV either way. Silica's is 9.9 eV against a measured 8.9 (Afanas'ev and Stesmans, 2000)."], "this_stack": {"electron_barrier_ev": 1.17, "hole_barrier_ev": 3.086, "r2scan_gap_at_one_k_point_ev": 1.047}, "mean_of_all_stacks": {"electron_barrier_ev": 0.909, "hole_barrier_ev": 3.347, "percent_with_a_gap": 100.0}, "partly_crystallised": false, "strongest_bragg_peak_of_the_cations": 0.272, "mean_atom_of_the_channel_faces": {"bonds_to_insulator_anions": 2.062, "bonds_to_insulator_cations": 0.25, "bonds_along_the_face": 0.0, "share_with_under_four_bonds": 0.062}, "largest_force_left_ev_angstrom": 0.13, "quench_ps": 14.1, "structure_from_learned_potential": {"lattice_angstrom": [[11.814, 0.0, 0.0], [0.0, 11.814, 0.0], [0.0, 0.0, 32.279]], "sites_fractional": [["Ga", 0.9758, 0.9762, 0.4573], ["Ga", 0.2568, 0.2431, 0.4602], ["Ga", 0.0072, 0.4874, 0.4424], ["Ga", 0.2592, 0.7805, 0.4603], ["Ga", 0.4807, 0.9627, 0.4567], ["Ga", 0.7892, 0.3017, 0.4694], ["Ga", 0.4748, 0.466, 0.4575], ["Ga", 0.7527, 0.7681, 0.4738], ["As", 0.1394, 0.3694, 0.4038], ["Sb", 0.3807, 0.1204, 0.4106], ["As", 0.1191, 0.8737, 0.4133], ["Sb", 0.3715, 0.6274, 0.4154], ["As", 0.6324, 0.3763, 0.4166], ["Sb", 0.8731, 0.139, 0.4168], ["As", 0.627, 0.8619, 0.4167], ["Sb", 0.8679, 0.6381, 0.4147], ["Ga", 0.0104, 0.2493, 0.3657], ["Ga", 0.238, 1.0, 0.3669], ["Ga", 0.0068, 0.7473, 0.3665], ["Ga", 0.243, 0.5053, 0.3645], ["Ga", 0.5159, 0.2523, 0.3677], ["Ga", 0.7426, 0.0039, 0.3703], ["Ga", 0.5091, 0.7453, 0.3679], ["Ga", 0.7421, 0.5041, 0.3682], ["As", 0.125, 0.125, 0.3202], ["Sb", 0.375, 0.375, 0.3202], ["As", 0.125, 0.625, 0.3202], ["Sb", 0.375, 0.875, 0.3202], ["As", 0.625, 0.125, 0.3202], ["Sb", 0.875, 0.375, 0.3202], ["As", 0.625, 0.625, 0.3202], ["Sb", 0.875, 0.875, 0.3202], ["Ga", 0.0087, 0.0, 0.2745], ["Ga", 0.2413, 0.25, 0.2745], ["Ga", 0.0087, 0.5, 0.2745], ["Ga", 0.2413, 0.75, 0.2745], ["Ga", 0.5087, 0.0, 0.2745], ["Ga", 0.7413, 0.25, 0.2745], ["Ga", 0.5087, 0.5, 0.2745], ["Ga", 0.7413, 0.75, 0.2745], ["As", 0.125, 0.375, 0.2287], ["Sb", 0.375, 0.125, 0.2287], ["As", 0.125, 0.875, 0.2287], ["Sb", 0.375, 0.625, 0.2287], ["As", 0.625, 0.375, 0.2287], ["Sb", 0.875, 0.125, 0.2287], ["As", 0.625, 0.875, 0.2287], ["Sb", 0.875, 0.625, 0.2287], ["Ga", 0.0087, 0.25, 0.183], ["Ga", 0.2413, 0.0, 0.183], ["Ga", 0.0087, 0.75, 0.183], ["Ga", 0.2413, 0.5, 0.183], ["Ga", 0.5087, 0.25, 0.183], ["Ga", 0.7413, 0.0, 0.183], ["Ga", 0.5087, 0.75, 0.183], ["Ga", 0.7413, 0.5, 0.183], ["As", 0.125, 0.125, 0.1372], ["Sb", 0.375, 0.375, 0.1372], ["As", 0.125, 0.625, 0.1372], ["Sb", 0.375, 0.875, 0.1372], ["As", 0.625, 0.125, 0.1372], ["Sb", 0.875, 0.375, 0.1372], ["As", 0.625, 0.625, 0.1372], ["Sb", 0.875, 0.875, 0.1372], ["Ga", 0.0089, 0.0027, 0.0944], ["Ga", 0.2369, 0.2565, 0.0897], ["Ga", 0.0081, 0.5047, 0.0925], ["Ga", 0.2445, 0.7405, 0.0904], ["Ga", 0.5016, 0.0095, 0.0913], ["Ga", 0.7449, 0.2462, 0.0925], ["Ga", 0.5083, 0.4966, 0.0883], ["Ga", 0.7315, 0.7524, 0.093], ["As", 0.1309, 0.3971, 0.046], ["Sb", 0.3741, 0.136, 0.0412], ["As", 0.1065, 0.8624, 0.0528], ["Sb", 0.3838, 0.6287, 0.0364], ["As", 0.63, 0.3642, 0.0458], ["Sb", 0.8853, 0.1288, 0.0474], ["As", 0.6205, 0.8813, 0.0487], ["Sb", 0.8602, 0.6229, 0.0483], ["Ga", 0.9873, 0.294, 0.0084], ["Ga", 0.2391, 0.9768, 0.0141], ["Ga", 0.9456, 0.786, 0.0059], ["Ga", 0.2103, 0.5606, 0.9885], ["Ga", 0.562, 0.2093, 0.9987], ["Ga", 0.7513, 0.9956, 0.0056], ["Ga", 0.479, 0.8115, 0.9978], ["Ga", 0.7577, 0.4759, 0.0008], ["O", 0.1732, 0.7878, 0.6743], ["O", 0.1257, 0.9216, 0.7392], ["Ti", 0.8184, 0.9755, 0.5286], ["O", 0.4638, 0.0112, 0.8674], ["O", 0.5798, 0.4566, 0.8881], ["Ti", 0.5952, 0.2883, 0.9004], ["Ti", 0.0533, 0.6857, 0.6894], ["Ti", 0.1551, 0.5086, 0.7428], ["O", 0.8604, 0.9014, 0.9784], ["O", 0.0021, 0.8113, 0.8224], ["O", 0.3205, 0.8892, 0.9021], ["Ti", 0.4812, 0.8615, 0.8946], ["Ti", 0.2467, 0.8753, 0.7092], ["Ti", 0.2141, 0.0375, 0.62], ["Ti", 0.1997, 0.3138, 0.6916], ["O", 0.8954, 0.929, 0.58], ["O", 0.0926, 0.4388, 0.789], ["Ti", 0.4442, 0.2344, 0.8131], ["O", 0.2002, 0.3834, 0.6364], ["O", 0.5532, 0.2229, 0.5268], ["Ti", 0.0566, 0.903, 0.5519], ["O", 0.3579, 0.3583, 0.4739], ["Ti", 0.6195, 0.739, 0.8299], ["O", 0.3284, 0.5146, 0.8662], ["O", 0.6849, 0.4941, 0.7932], ["O", 0.5307, 0.8482, 0.9459], ["Ti", 0.0524, 0.3566, 0.5134], ["Ti", 0.6754, 0.2793, 0.6494], ["O", 0.7719, 0.3816, 0.6682], ["O", 0.8528, 0.854, 0.8821], ["Ti", 0.8498, 0.3757, 0.5757], ["O", 0.8753, 0.3826, 0.9809], ["O", 0.1578, 0.3774, 0.5563], ["O", 0.1865, 0.9451, 0.5277], ["O", 0.7318, 0.8711, 0.6472], ["O", 0.945, 0.5024, 0.5521], ["Ti", 0.5964, 0.7979, 0.6457], ["Ti", 0.8334, 0.6077, 0.5593], ["Ti", 0.1379, 0.816, 0.845], ["O", 0.1106, 0.9334, 0.6053], ["O", 0.7051, 0.5533, 0.9549], ["Ti", 0.631, 0.0478, 0.8485], ["O", 0.3453, 0.9025, 0.4764], ["Ti", 0.5152, 0.5347, 0.6679], ["O", 0.2623, 0.5648, 0.7824], ["O", 0.4746, 0.2628, 0.868], ["Ti", 0.8533, 0.8694, 0.8228], ["O", 0.9092, 0.5181, 0.9074], ["Ti", 0.1891, 0.5116, 0.8377], ["O", 0.151, 0.9684, 0.9656], ["O", 0.5119, 0.4527, 0.5133], ["O", 0.7613, 0.3183, 0.5268], ["Ti", 0.0868, 0.3067, 0.5982], ["O", 0.4763, 0.7076, 0.8789], ["Ti", 0.4983, 0.8968, 0.7429], ["O", 0.8547, 0.7089, 0.6035], ["O", 0.923, 0.3812, 0.4735], ["O", 0.337, 0.7644, 0.7366], ["O", 0.5812, 0.1494, 0.809], ["O", 0.3311, 0.0353, 0.5834], ["O", 0.5574, 0.1986, 0.6113], ["O", 0.8734, 0.378, 0.8198], ["Ti", 0.9187, 0.4361, 0.6811], ["O", 0.7712, 0.6546, 0.5119], ["O", 0.2103, 0.1853, 0.7272], ["O", 0.1672, 0.5753, 0.6798], ["O", 0.9405, 0.5833, 0.6724], ["O", 0.1277, 0.3919, 0.8609], ["O", 0.1762, 0.6025, 0.5867], ["O", 0.7501, 0.771, 0.8034], ["Ti", 0.0551, 0.625, 0.9218], ["Ti", 0.1219, 0.6257, 0.5331], ["O", 0.7697, 0.1103, 0.5104], ["Ti", 0.3248, 0.0184, 0.5259], ["O", 0.1905, 0.6933, 0.9541], ["O", 0.3462, 0.2227, 0.6668], ["O", 0.4544, 0.1891, 0.746], ["Ti", 0.9417, 0.8857, 0.923], ["O", 0.6617, 0.1417, 0.8884], ["Ti", 0.9123, 0.3672, 0.9215], ["O", 0.2057, 0.126, 0.8978], ["O", 0.619, 0.8743, 0.8599], ["O", 0.3845, 0.3385, 0.5782], ["O", 0.3673, 0.98, 0.7409], ["O", 0.9652, 0.7302, 0.9514], ["O", 0.961, 0.3735, 0.6254], ["Ti", 0.2349, 0.5355, 0.6315], ["O", 0.9746, 0.2749, 0.5556], ["O", 0.9439, 0.0866, 0.722], ["O", 0.9525, 0.8326, 0.6789], ["O", 0.1143, 0.6279, 0.8672], ["O", 0.5063, 0.8004, 0.789], ["O", 0.2727, 0.0037, 0.6724], ["O", 0.1893, 0.9593, 0.8379], ["Ti", 0.9818, 0.9413, 0.7221], ["O", 0.6917, 0.862, 0.5236], ["O", 0.0979, 0.5061, 0.9533], ["O", 0.8516, 0.8897, 0.4772], ["O", 0.0635, 0.3846, 0.7053], ["Ti", 0.4402, 0.2799, 0.6248], ["O", 0.0278, 0.7508, 0.5407], ["O", 0.6223, 0.3376, 0.749], ["O", 0.5314, 0.8401, 0.5971], ["O", 0.764, 0.3567, 0.9074], ["Ti", 0.4368, 0.3252, 0.5246], ["O", 0.4915, 0.9914, 0.5167], ["O", 0.9934, 0.1822, 0.8012], ["O", 0.785, 0.0196, 0.8244], ["O", 0.771, 0.2025, 0.7673], ["O", 0.4417, 0.3842, 0.7995], ["Ti", 0.8689, 0.8412, 0.6269], ["O", 0.6038, 0.0051, 0.7474], ["O", 0.2294, 0.6982, 0.5071], ["Ti", 0.4719, 0.5561, 0.8642], ["Ti", 0.7737, 0.3782, 0.7732], ["Ti", 0.8822, 0.1015, 0.7769], ["Ti", 0.2222, 0.8493, 0.9423], ["O", 0.4966, 0.601, 0.8097], ["Ti", 0.547, 0.4638, 0.7698], ["Ti", 0.0115, 0.3253, 0.824], ["O", 0.9727, 0.2609, 0.8809], ["O", 0.3306, 0.8622, 0.9896], ["Ti", 0.3387, 0.123, 0.7137], ["O", 0.686, 0.0325, 0.5729], ["O", 0.5406, 0.2865, 0.9506], ["Ti", 0.5863, 0.9286, 0.5554], ["O", 0.2742, 0.7552, 0.8225], ["O", 0.3843, 0.5602, 0.6417], ["O", 0.7535, 0.4948, 0.5842], ["O", 0.5193, 0.8428, 0.6904], ["O", 0.7626, 0.2516, 0.6006], ["O", 0.0308, 0.2538, 0.955], ["O", 0.9803, 0.0046, 0.5156], ["Ti", 0.0597, 0.1574, 0.9118], ["O", 0.0668, 0.6475, 0.7418], ["O", 0.1178, 0.2484, 0.4849], ["O", 0.1364, 0.1715, 0.6206], ["O", 0.6511, 0.0932, 0.9841], ["O", 0.0941, 0.512, 0.4918], ["O", 0.8649, 0.4337, 0.7362], ["O", 0.6567, 0.1741, 0.6897], ["O", 0.3171, 0.152, 0.8214], ["O", 0.6095, 0.645, 0.6511], ["O", 0.6881, 0.6397, 0.868], ["Ti", 0.6142, 0.1652, 0.7436], ["Ti", 0.684, 0.1909, 0.5517], ["Ti", 0.7297, 0.5245, 0.9019], ["O", 0.3205, 0.1611, 0.5097], ["Ti", 0.2971, 0.0469, 0.8616], ["O", 0.9006, 0.9325, 0.7696], ["O", 0.5018, 0.5443, 0.7233], ["O", 0.9693, 0.0363, 0.9157], ["Ti", 0.3627, 0.6949, 0.7849], ["O", 0.5416, 0.3813, 0.6527], ["O", 0.2728, 0.4119, 0.7214], ["O", 0.0923, 0.8332, 0.9017]]}, "structure_after_r2scan": {"lattice_angstrom": [[11.814, 0.0, 0.0], [0.0, 11.814, 0.0], [0.0, 0.0, 32.279]], "sites_fractional": [["Ga", 0.9754, 0.9719, 0.4554], ["Ga", 0.2584, 0.2449, 0.4572], ["Ga", 0.0115, 0.4857, 0.4415], ["Ga", 0.2642, 0.7808, 0.4572], ["Ga", 0.4858, 0.963, 0.4538], ["Ga", 0.7919, 0.3005, 0.4665], ["Ga", 0.4777, 0.4638, 0.4563], ["Ga", 0.7577, 0.7574, 0.4708], ["As", 0.1418, 0.3694, 0.4025], ["Sb", 0.3838, 0.1204, 0.4094], ["As", 0.1197, 0.8728, 0.4124], ["Sb", 0.376, 0.6261, 0.4144], ["As", 0.6347, 0.3768, 0.4155], ["Sb", 0.874, 0.1363, 0.4163], ["As", 0.6297, 0.8589, 0.4155], ["Sb", 0.8725, 0.6341, 0.4134], ["Ga", 0.0101, 0.2485, 0.3653], ["Ga", 0.2391, 0.0002, 0.3664], ["Ga", 0.0078, 0.7478, 0.3656], ["Ga", 0.2455, 0.5068, 0.3638], ["Ga", 0.5175, 0.2534, 0.367], ["Ga", 0.7419, 0.0032, 0.3698], ["Ga", 0.5102, 0.7458, 0.3669], ["Ga", 0.7426, 0.5042, 0.3673], ["As", 0.125, 0.125, 0.3202], ["Sb", 0.375, 0.375, 0.3202], ["As", 0.125, 0.625, 0.3202], ["Sb", 0.375, 0.875, 0.3202], ["As", 0.625, 0.125, 0.3202], ["Sb", 0.875, 0.375, 0.3202], ["As", 0.625, 0.625, 0.3202], ["Sb", 0.875, 0.875, 0.3202], ["Ga", 0.0087, 0.0, 0.2745], ["Ga", 0.2413, 0.25, 0.2745], ["Ga", 0.0087, 0.5, 0.2745], ["Ga", 0.2413, 0.75, 0.2745], ["Ga", 0.5087, 0.0, 0.2745], ["Ga", 0.7413, 0.25, 0.2745], ["Ga", 0.5087, 0.5, 0.2745], ["Ga", 0.7413, 0.75, 0.2745], ["As", 0.125, 0.375, 0.2287], ["Sb", 0.375, 0.125, 0.2287], ["As", 0.125, 0.875, 0.2287], ["Sb", 0.375, 0.625, 0.2287], ["As", 0.625, 0.375, 0.2287], ["Sb", 0.875, 0.125, 0.2287], ["As", 0.625, 0.875, 0.2287], ["Sb", 0.875, 0.625, 0.2287], ["Ga", 0.0087, 0.25, 0.183], ["Ga", 0.2413, 0.0, 0.183], ["Ga", 0.0087, 0.75, 0.183], ["Ga", 0.2413, 0.5, 0.183], ["Ga", 0.5087, 0.25, 0.183], ["Ga", 0.7413, 0.0, 0.183], ["Ga", 0.5087, 0.75, 0.183], ["Ga", 0.7413, 0.5, 0.183], ["As", 0.125, 0.125, 0.1372], ["Sb", 0.375, 0.375, 0.1372], ["As", 0.125, 0.625, 0.1372], ["Sb", 0.375, 0.875, 0.1372], ["As", 0.625, 0.125, 0.1372], ["Sb", 0.875, 0.375, 0.1372], ["As", 0.625, 0.625, 0.1372], ["Sb", 0.875, 0.875, 0.1372], ["Ga", 0.0089, 0.0027, 0.0943], ["Ga", 0.2429, 0.2502, 0.0919], ["Ga", 0.0035, 0.5091, 0.0926], ["Ga", 0.244, 0.7419, 0.09], ["Ga", 0.5034, 0.0072, 0.0909], ["Ga", 0.7436, 0.2466, 0.0922], ["Ga", 0.5069, 0.4998, 0.0875], ["Ga", 0.7335, 0.749, 0.0918], ["As", 0.1198, 0.3794, 0.049], ["Sb", 0.3775, 0.1375, 0.0413], ["As", 0.1097, 0.8669, 0.0508], ["Sb", 0.3805, 0.6316, 0.034], ["As", 0.6281, 0.3623, 0.0442], ["Sb", 0.8811, 0.1239, 0.047], ["As", 0.6207, 0.8786, 0.0464], ["Sb", 0.861, 0.6219, 0.0443], ["Ga", 0.9818, 0.2823, 0.0057], ["Ga", 0.2358, 0.9904, 0.0125], ["Ga", 0.9533, 0.7884, 0.0051], ["Ga", 0.2132, 0.5104, 0.0022], ["Ga", 0.5609, 0.2049, 0.9972], ["Ga", 0.7514, 0.9927, 0.0029], ["Ga", 0.4776, 0.8163, 0.9942], ["Ga", 0.759, 0.4673, 0.9985], ["O", 0.1817, 0.7749, 0.6707], ["O", 0.1312, 0.9059, 0.7363], ["Ti", 0.819, 0.9638, 0.5269], ["O", 0.4711, 0.0006, 0.8536], ["O", 0.5716, 0.4348, 0.8839], ["Ti", 0.5825, 0.2696, 0.8986], ["Ti", 0.0602, 0.672, 0.6857], ["Ti", 0.1591, 0.4984, 0.7429], ["O", 0.8642, 0.8985, 0.9752], ["O", 0.0086, 0.8038, 0.8202], ["O", 0.331, 0.9093, 0.8966], ["Ti", 0.4876, 0.8589, 0.8889], ["Ti", 0.2528, 0.8608, 0.7064], ["Ti", 0.2217, 0.0235, 0.6167], ["Ti", 0.2032, 0.304, 0.6906], ["O", 0.9001, 0.9164, 0.5775], ["O", 0.0956, 0.4277, 0.787], ["Ti", 0.4493, 0.2215, 0.8079], ["O", 0.2042, 0.3684, 0.6346], ["O", 0.5571, 0.2134, 0.5218], ["Ti", 0.0618, 0.8995, 0.5484], ["O", 0.3622, 0.3569, 0.4716], ["Ti", 0.6245, 0.7298, 0.8274], ["O", 0.338, 0.5092, 0.863], ["O", 0.6902, 0.4772, 0.7919], ["O", 0.5294, 0.8429, 0.9412], ["Ti", 0.0521, 0.3544, 0.5125], ["Ti", 0.681, 0.2646, 0.6461], ["O", 0.7795, 0.3663, 0.6641], ["O", 0.8606, 0.8423, 0.8807], ["Ti", 0.8499, 0.3617, 0.574], ["O", 0.872, 0.3699, 0.9776], ["O", 0.1574, 0.3735, 0.5556], ["O", 0.1879, 0.9473, 0.5223], ["O", 0.7375, 0.8557, 0.6427], ["O", 0.9375, 0.4856, 0.5491], ["Ti", 0.601, 0.7852, 0.6425], ["Ti", 0.8267, 0.5905, 0.5571], ["Ti", 0.1444, 0.8129, 0.8423], ["O", 0.1182, 0.9202, 0.6019], ["O", 0.6993, 0.5325, 0.9512], ["Ti", 0.6337, 0.0394, 0.843], ["O", 0.3474, 0.9057, 0.4717], ["Ti", 0.5231, 0.5223, 0.6648], ["O", 0.2646, 0.5569, 0.7821], ["O", 0.4649, 0.2413, 0.8638], ["Ti", 0.8589, 0.8603, 0.822], ["O", 0.8869, 0.4829, 0.9006], ["Ti", 0.1954, 0.5067, 0.8375], ["O", 0.1562, 0.9943, 0.9614], ["O", 0.5174, 0.4437, 0.5117], ["O", 0.7651, 0.3066, 0.5244], ["Ti", 0.0893, 0.2932, 0.5957], ["O", 0.4726, 0.7117, 0.8715], ["Ti", 0.5087, 0.8862, 0.7403], ["O", 0.8638, 0.6945, 0.5989], ["O", 0.9255, 0.3799, 0.4714], ["O", 0.3405, 0.7482, 0.7341], ["O", 0.5954, 0.151, 0.8044], ["O", 0.3378, 0.0241, 0.5801], ["O", 0.5594, 0.1882, 0.6077], ["O", 0.8809, 0.3616, 0.8166], ["Ti", 0.9241, 0.4248, 0.6783], ["O", 0.77, 0.6426, 0.5097], ["O", 0.2153, 0.1729, 0.7242], ["O", 0.1715, 0.562, 0.6755], ["O", 0.946, 0.5717, 0.6683], ["O", 0.134, 0.385, 0.859], ["O", 0.1857, 0.595, 0.5842], ["O", 0.7589, 0.7565, 0.803], ["Ti", 0.1125, 0.6555, 0.9257], ["Ti", 0.1364, 0.6263, 0.5303], ["O", 0.7687, 0.0967, 0.5072], ["Ti", 0.3284, 0.0158, 0.5224], ["O", 0.2357, 0.7195, 0.9474], ["O", 0.3517, 0.2103, 0.6639], ["O", 0.4643, 0.1745, 0.7406], ["Ti", 0.9484, 0.8815, 0.9217], ["O", 0.6539, 0.1243, 0.8859], ["Ti", 0.8966, 0.3416, 0.9179], ["O", 0.212, 0.128, 0.8898], ["O", 0.6288, 0.8665, 0.8567], ["O", 0.3893, 0.3315, 0.576], ["O", 0.3768, 0.9656, 0.7368], ["O", 0.9942, 0.7366, 0.9522], ["O", 0.9655, 0.3617, 0.6229], ["Ti", 0.2403, 0.5202, 0.6279], ["O", 0.9777, 0.2643, 0.5532], ["O", 0.9544, 0.0727, 0.7192], ["O", 0.9602, 0.8196, 0.6753], ["O", 0.1316, 0.6283, 0.8673], ["O", 0.5151, 0.7855, 0.7853], ["O", 0.2778, 0.991, 0.6697], ["O", 0.1916, 0.9566, 0.8325], ["Ti", 0.9869, 0.9265, 0.7197], ["O", 0.6938, 0.851, 0.5208], ["O", 0.1263, 0.5282, 0.9569], ["O", 0.8554, 0.88, 0.4755], ["O", 0.066, 0.3714, 0.7026], ["Ti", 0.4447, 0.2716, 0.6223], ["O", 0.0405, 0.7488, 0.5356], ["O", 0.6313, 0.3266, 0.7442], ["O", 0.5338, 0.827, 0.5947], ["O", 0.7459, 0.3284, 0.9059], ["Ti", 0.441, 0.3167, 0.522], ["O", 0.4959, 0.9837, 0.5143], ["O", 0.004, 0.1698, 0.7986], ["O", 0.7935, 0.0099, 0.821], ["O", 0.7827, 0.1903, 0.7621], ["O", 0.4449, 0.3686, 0.7931], ["Ti", 0.8757, 0.826, 0.6234], ["O", 0.6142, 0.9934, 0.7461], ["O", 0.2458, 0.6962, 0.5046], ["Ti", 0.4816, 0.5521, 0.862], ["Ti", 0.7809, 0.3648, 0.7703], ["Ti", 0.8923, 0.0894, 0.7743], ["Ti", 0.2382, 0.876, 0.9388], ["O", 0.4998, 0.5853, 0.8065], ["Ti", 0.5541, 0.4507, 0.7667], ["Ti", 0.0189, 0.3117, 0.8232], ["O", 0.9791, 0.2469, 0.8791], ["O", 0.3401, 0.8908, 0.9856], ["Ti", 0.3433, 0.11, 0.7101], ["O", 0.6883, 0.0201, 0.5705], ["O", 0.5227, 0.2709, 0.9478], ["Ti", 0.5882, 0.917, 0.5529], ["O", 0.2792, 0.7543, 0.8185], ["O", 0.3901, 0.5422, 0.6395], ["O", 0.7482, 0.478, 0.5824], ["O", 0.5265, 0.8307, 0.688], ["O", 0.7662, 0.2342, 0.5974], ["O", 0.0346, 0.244, 0.9536], ["O", 0.9795, 0.0003, 0.5135], ["Ti", 0.0709, 0.147, 0.9115], ["O", 0.0725, 0.6358, 0.7384], ["O", 0.1208, 0.2499, 0.4833], ["O", 0.1426, 0.1559, 0.6153], ["O", 0.6547, 0.0939, 0.9805], ["O", 0.0961, 0.5133, 0.4913], ["O", 0.8666, 0.4275, 0.733], ["O", 0.6656, 0.1576, 0.6858], ["O", 0.319, 0.1408, 0.8104], ["O", 0.615, 0.632, 0.6459], ["O", 0.6684, 0.6186, 0.8656], ["Ti", 0.6231, 0.1544, 0.7401], ["Ti", 0.6855, 0.1778, 0.548], ["Ti", 0.7226, 0.4995, 0.8988], ["O", 0.3263, 0.1599, 0.5074], ["Ti", 0.3014, 0.0452, 0.8538], ["O", 0.9051, 0.9194, 0.7669], ["O", 0.514, 0.5335, 0.7201], ["O", 0.9747, 0.0294, 0.9102], ["Ti", 0.3683, 0.6859, 0.7832], ["O", 0.5498, 0.3692, 0.6498], ["O", 0.2759, 0.4034, 0.72], ["O", 0.1053, 0.8368, 0.8994]]}, "definitions": "The barrier for holes is the channel's valence edge less the insulator's, and that for electrons is the insulator's conduction edge less the channel's. By our own rule, the glass's valence edge passes over one filled level for every 20 anions, which in oxides usually puts it 0.2 to 0.7 eV under the highest, and with nitrogen can put it further. Its conduction edge passes over up to as many empty levels that are spread over fewer than ten atoms.", "run_times": ["r²SCAN and HSE06 on the channel's crystal in our DFT code (8 atoms): 91 s on 16 vCPUs (AMD EPYC).", "melt, quench and vibrations of the glass with PET-MAD, 6 runs (105 atoms): 1,273 to 3,228 s each on 4 vCPUs (AMD EPYC, Intel Xeon).", "r²SCAN relaxation of the glass in our DFT code, 6 runs (105 atoms): 143 to 1,404 s each on 16 vCPUs (AMD EPYC, Intel Xeon).", "levels of the glass in our DFT code, once with HSE06 and twice with dielectric-dependent PBE0, 6 runs (105 atoms): 282 to 732 s each on 16 vCPUs (AMD EPYC).", "melt and quench of the insulator on the channel with PET-MAD, 10 runs (244 atoms): 607 to 1,477 s each on 16 vCPUs (AMD EPYC, Intel Xeon).", "r²SCAN relaxation of the stack in our DFT code, 10 runs (244 atoms): 222 to 754 s each on 16 vCPUs (AMD EPYC, Intel Xeon)."]}